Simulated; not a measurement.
{"formula": "Ca2Pd4CuAs3", "space_group": "P-4m2", "property": "electric field gradients and quadrupole couplings", "method": {"name": "r²SCAN", "program": "dft", "known_error": "In our tests on 74 crystals, 83 quadrupole couplings of various elements lay typically 10% from the measured ones, and within 25% four times in five, though small ones can be far off."}, "notes": ["The gradients are for atoms at rest. Vzz is the tensor's principal value of largest size. A coupling is the size of eQVzz/h, for the isotope's tabulated quadrupole moment Q (Stone, IAEA, INDC(NDS)-0833, 2021). A site's number counts its element's sites in the structure's order."], "caution": "Some of these results are doubtful; see the notes after them.", "values": {"sites": {"Ca": {"Vzz_1e21_V_per_m2": -0.28, "asymmetry": 0.71, "isotope": "43Ca", "quadrupole_coupling_size_MHz": 0.276, "highest_NQR_line_MHz": 0.056}, "Pd1": {"Vzz_1e21_V_per_m2": null}, "Pd2": {"Vzz_1e21_V_per_m2": null}, "Pd3": {"Vzz_1e21_V_per_m2": null}, "Cu": {"Vzz_1e21_V_per_m2": 2.21, "asymmetry": 0.0, "Vzz_axis": "along c", "isotope": "63Cu", "quadrupole_coupling_size_MHz": 11.7, "highest_NQR_line_MHz": 5.87}, "As1": {"Vzz_1e21_V_per_m2": -1.57, "asymmetry": 0.0, "isotope": "75As", "quadrupole_coupling_size_MHz": 11.8, "highest_NQR_line_MHz": 5.91}, "As2": {"Vzz_1e21_V_per_m2": 0.45, "asymmetry": 1.0, "isotope": "75As", "quadrupole_coupling_size_MHz": 3.4, "highest_NQR_line_MHz": 1.96}}}, "structure": {"cell": {"a": 4.266, "c": 10.145}, "sites": [["Ca", "2g", 0, 0.5, 0.2531], ["Pd", "1a", 0, 0, 0], ["Pd", "1b", 0.5, 0.5, 0], ["Pd", "2g", 0, 0.5, 0.6259], ["Cu", "1c", 0.5, 0.5, 0.5], ["As", "1d", 0, 0, 0.5], ["As", "2g", 0, 0.5, 0.8637]], "relaxed_in": "r²SCAN", "starting_structure": "a calculated one from the Alexandria database"}, "ground_state": {"method": "r²SCAN", "program": "dft", "energy_above_hull_meV_per_atom": 58, "magnetic_order": "none"}, "notes_on_the_results": {"notes": ["In 10²¹ V/m², Vzz comes out as +2.76 (asymmetry 0.00) at Pd1, +3.27 (asymmetry 0.00) at Pd2 and +7.21 (asymmetry 0.11) at Pd3. That isn't given as a value, since it's what is left of large parts that cancel, on which our codes have disagreed.", "By Löwdin's projections, Cu's d orbitals hold 9.81 electrons, and dxy + dx²−y² − (dxz + dyz)/2 − dz² is 0.00, with z along the axis of Vzz. These counts move charge from anions to cations, so they compare only between sites with like neighbours, and to about 0.03 electron. A positive imbalance makes Vzz more positive, but uneven p orbitals, which aren't counted, often outweigh it.", "At Ca, As1 and As2, a coarser mesh of k-points may change the gradient by up to a quarter, or by 0.04 × 10²¹ V/m² where it is small.", "Where the asymmetry is near 1, Vzz's sign and axis say little."]}, "run_times": {"this_property": ["r²SCAN single point with electric field gradients (10 atoms, 2,250 k-points): 31 s on 16 vCPUs (AMD EPYC).", "r²SCAN single point with electric field gradients (10 atoms, 968 k-points): 46 s on 4 vCPUs (AMD EPYC).", "r²SCAN single point (10 atoms, 486 k-points): 45 s on 4 vCPUs (AMD EPYC).", "Together these used 14 vCPU-minutes."]}}